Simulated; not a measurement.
{"title": "Diffusion of Cd through HfN, by N vacancies", "series": ["Cd in conducting nitrides, on a non-metal's site", "Guests in HfN, on the N site"], "method": "Plane-wave PAW DFT in our DFT code, in a neutral periodic cell of the ideal crystal, of fixed size, at 0 K, with no zero-point energy or spin–orbit coupling. The learned potential PET-OMat-S 1.0 proposed starting structures, and gives none of the values. r²SCAN relaxed them with quicker settings: a 2×2×2 k-mesh, a smearing of 0.2 eV, coarser grids, larger cores for a host's late metals, and plane waves that fade out around 390 eV. r²SCAN's energies are single points at those structures, on a 6×6×6 mesh (interpolated from a coarser one) with that cutoff at 510 eV and a search for lower electronic and magnetic states, and are extrapolated from a smearing of 0.1 eV to none. PBEsol, RPBE and optB86b-vdW gave single points on the coarse mesh, with spin only where r²SCAN has moments and with those structures stretched to each one's own lattice, and take r²SCAN's correction for the mesh.", "search": "The potential found 4 forms and tried 30 paths between them. r²SCAN then made 5 relaxations, screened the saddles that could matter by single points, and made 6 climbing-image elastic bands, from bent starts. No saddle's vibrations were calculated. The search allows one vacancy, within 5.8 Å of the guest, and at most one host atom on a wrong site, so it leaves out clusters of vacancies. This is diffusion through the perfect lattice, while in a real film grain boundaries are often much faster.", "definitions": "The migration barrier is the highest saddle of the lowest path found on which the guest can travel without end, over the defect's lowest form. The pair has to travel as a whole, so the vacancy must also get round the guest, or leave it and come back. A binding energy is positive where the two attract. The activation energies are the highest saddle over the lone guest on its site, with and without the cost of making the vacancy, and hold at low temperature while few guests are paired. But where a vacancy costs less than the binding energy, most guests on these sites are paired in equilibrium, so the one with equilibrium vacancies counts from the pair, and equals the migration barrier. Clusters aren't allowed for. A guest that prefers another sort of site has to pay that difference too. A removed host atom goes to a reservoir at either of two limits. Each is where the host meets that pure element (hexagonal close-packed Hf; N₂ gas) or, if that comes first, where the other element's vacancies cost nothing. Each method has its own limits, which are named as in r²SCAN. These are outer bounds, which ignore antisites, the host's other compounds and any that the guest would form. A relaxation volume is by how much the defect would swell a free crystal, and directions are on the conventional cell's three axes.", "known_errors": "Against measurements, the main method's activation energies with equilibrium vacancies, taken at a pure element's chemical potential or midway between the two and not at these records' narrower limits, were 51% off on average (2.25 eV, and at worst 101% too high, for Mo in MoSi₂) for 10 cases in TiC, ZrC, NbC, NiAl, MoSi₂, TiSi₂, CoSi₂ and TiN, and 9 were too high. That misses our mark for the values. The other functionals erred alike. The cell's size and the search's limits explain a part. The rest, which wasn't tested, is probably that real samples are off stoichiometry, and diffuse by clusters of defects or along boundaries. So diffusion in a real film may be many decades faster. The barrier wasn't checked apart from the other terms. In tests, a final mesh 1.6 times as dense moved 9 barriers by 0.01 eV on average (0.4% of their size, and 0.03 eV at most), and 21 vacancies' formation energies by 0.03 eV on average (1.4% of their size, and 0.13 eV at most). Cells of twice the size moved 14 barriers by 0.09 eV on average (3.0% of their size, and 0.39 eV at most), and 12 vacancies' formation energies by 0.07 eV on average (2.3% of their size, and 0.29 eV at most). VASP in our DFT code's place moved 7 barriers by 0.01 eV on average (0.3% of their size, and 0.02 eV at most), and 4 vacancies' formation energies by 0.01 eV on average (0.3% of their size, and 0.02 eV at most). The search can miss a lower path or form. Of 53 routes that a test searched again, twice as hard and with other potentials, 4 ended with a saddle or a resting form over 0.1 eV lower, and 2 with one that much higher, by up to 23% of the barrier. Binding energies are less sure in proportion. The denser mesh moved 7 of them by 0.03 eV on average (9% of their size, and 0.06 eV at most), and the larger cells moved 10 by 0.04 eV (10%, and 0.14 eV at most).", "host": {"name": "HfN", "structure": "rock salt", "space_group": "Fm-3m (225)", "r²SCAN lattice constants, Å": [4.526, 4.526, 4.526], "r²SCAN bulk modulus, GPa": 282, "supercell": "128 sites, at least 12.8 Å from their images", "formation energy, eV per atom": {"r²SCAN": -1.88, "PBEsol": -1.88, "RPBE": -1.46, "optB86b-vdW": -1.88}, "r²SCAN mean Bader charges, e": {"Hf": 2.02, "N": -2.02}, "r²SCAN chemical potentials, in eV from the pure elements'": {"Hf-rich (where N vacancies cost nothing)": {"Hf": -0.43, "N": -3.33}, "N-rich (where Hf vacancies cost nothing)": {"Hf": -1.31, "N": -2.44}}}, "values": {"migration barrier, eV": {"r²SCAN": 3.19, "PBEsol": 3.25, "RPBE": 2.9, "optB86b-vdW": 3.23}, "vacancy's formation energy, eV": {"against pure N": {"r²SCAN": 3.33, "PBEsol": 3.4, "RPBE": 2.54, "optB86b-vdW": 3.44}, "Hf-rich (where N vacancies cost nothing)": {"r²SCAN": 0.0, "PBEsol": 0.0, "RPBE": 0.0, "optB86b-vdW": 0.0}, "N-rich (where Hf vacancies cost nothing)": {"r²SCAN": 0.89, "PBEsol": 1.9, "RPBE": 0.77, "optB86b-vdW": 1.66}}, "activation energy with equilibrium vacancies, eV": {"Hf-rich (where N vacancies cost nothing)": {"r²SCAN": 3.19, "PBEsol": 3.25, "RPBE": 2.9, "optB86b-vdW": 3.23}, "N-rich (where Hf vacancies cost nothing)": {"r²SCAN": 3.8, "PBEsol": 4.89, "RPBE": 3.42, "optB86b-vdW": 4.61}}, "binding energy of the lowest pair, eV": {"r²SCAN": 0.27, "PBEsol": 0.26, "RPBE": 0.25, "optB86b-vdW": 0.28}, "activation energy at a fixed concentration of vacancies, eV": {"r²SCAN": 2.91, "PBEsol": 3.0, "RPBE": 2.65, "optB86b-vdW": 2.95}, "r²SCAN binding energy of a pair 5.54 Å apart, partly with the quicker settings, eV": 0.04, "the path's highest hop that moves the guest": {"in which": "the guest moves 2.96 Å", "its top over the lowest pair, eV": {"r²SCAN": 2.76, "PBEsol": 2.88, "RPBE": 2.65, "optB86b-vdW": 2.84}}, "directions": "That barrier is for travel in all three dimensions.", "agreement": "r²SCAN, PBEsol, RPBE and optB86b-vdW put the migration barrier from 2.90 to 3.25 eV, a spread of 11% of r²SCAN's value."}, "rates": {"about": "Each is log₁₀ of a rate in s⁻¹, as ν exp(−E/kT) with that functional's energy. ν is 17 THz, the frequency in a sine-shaped well of the limiting hop's r²SCAN height, length and mass. That leaves out the entropy and the number of equivalent hops, which can add two or more decades, and an error of 0.1 eV is 0.75 decades at 400 °C.", "one pair's passages over the highest saddle": {"100 °C": {"r²SCAN": -29.8, "PBEsol": -30.7, "RPBE": -26.0, "optB86b-vdW": -30.4}, "400 °C": {"r²SCAN": -10.6, "PBEsol": -11.1, "RPBE": -8.5, "optB86b-vdW": -11.0}, "800 °C": {"r²SCAN": -1.7, "PBEsol": -2.0, "RPBE": -0.4, "optB86b-vdW": -1.9}}}, "the lowest form, in r²SCAN": {"form": "The guest is on a site of N, 0.05 Å from its centre. Empty site: N (4.5 Å from the guest).", "guest's nearest atoms' distances, Å": {"Hf": [2.5, 2.5, 2.5, 2.5, 2.51, 2.53], "N": [3.22, 3.22, 3.22, 3.22, 3.25]}, "guest's Bader charge, e": -1.43, "guest's Bader volume, Å³": 19.8, "guest's moment, μB": 0.0, "relaxation volume, Å³": 18.1, "atoms around the guest (x y z from it, Å)": "Hf -0.05 -2.50 0.00; Hf -0.05 0.00 -2.50; Hf -0.05 0.00 2.50; Hf -0.05 2.50 0.00; Hf 2.51 0.00 0.00; Hf -2.53 0.00 0.00; N 2.24 0.00 2.32; N 2.24 2.32 0.00; N 2.24 -2.31 0.00; N 2.24 0.00 -2.31; N -0.04 -2.30 -2.30; N -0.05 2.30 -2.30; N -0.05 -2.30 2.30; N -0.05 2.30 2.30; N -2.35 -2.30 0.01; N -2.35 0.01 -2.30; N -2.35 0.00 2.31; N -2.35 2.31 0.00"}, "the highest saddle, in r²SCAN": {"on a hop in which": "an atom of N moves 1.93 Å", "that atom's nearest atoms' distances, Å": {"Hf": [1.99, 2.03, 2.08], "Cd": [2.11], "N": [2.56]}, "guest's nearest atoms' distances, Å": {"N": [2.11], "Hf": [2.5, 2.51, 2.51, 2.51, 2.56, 2.56]}, "guest's Bader charge, e": -1.03, "guest's Bader volume, Å³": 18.3, "guest's moment, μB": 0.0, "relaxation volume, Å³": 24.9, "atoms around the guest (x y z from it, Å)": "N 1.36 0.69 1.46; Hf -2.50 0.03 -0.03; Hf -0.02 -2.51 -0.05; Hf 0.09 2.51 0.00; Hf 0.01 0.04 -2.51; Hf 2.56 0.05 -0.12; Hf -0.14 -0.01 2.56; N -0.02 -2.27 2.27; N 2.29 -2.26 -0.04; N -2.30 -2.28 -0.03; N -2.28 0.02 -2.31; N 0.01 -2.27 -2.33; N -2.31 2.32 -0.04; N 0.02 2.34 -2.31; N -2.36 -0.02 2.29; N 2.33 0.02 -2.35; N 2.39 2.41 -0.13"}, "path": {"about": "Energies here are r²SCAN's with the quicker settings, over form A, which is the lowest with the final ones. These hops can be repeated without end, and each round advances the guest by 1.6 Å along [1 0 1] on average.", "forms": {"A": {"energy, eV": 0.0, "form": "The guest is on a site of N, 0.05 Å from its centre. Empty site: N (4.5 Å from the guest)."}, "B": {"energy, eV": 0.07, "form": "The guest is on a site of N, 0.12 Å from its centre. Empty site: N (3.1 Å from the guest)."}, "C": {"energy, eV": 2.88, "form": "The guest is on a site of N, 0.1 Å from its centre. Empty or shared sites: N (3.3 Å from the guest), N (3.3 Å from the guest). An atom of N (2.1 Å from the guest) lies off the sites, 1.99 Å from an atom of Hf."}}, "hops": [{"from": "B", "to": "C", "in which": "an atom of N moves 1.93 Å", "top, eV": 3.19}, {"from": "C", "to": "B", "in which": "an atom of N moves 1.93 Å", "top, eV": 3.19}, {"from": "B", "to": "B", "in which": "the guest moves 2.96 Å", "top, eV": 2.79}]}, "run_times": ["r²SCAN relaxation of the perfect supercell, in our DFT code (128 atoms): 129 s on 16 vCPUs (AMD EPYC).", "r²SCAN single points at the full cutoff, on the fine mesh with a search for lower electronic states, and on the coarse mesh, in our DFT code, 7 runs (127 to 128 atoms): 47 to 63 s each on one H100.", "single points in PBEsol, RPBE, optB86b-vdW, in our DFT code, 2 runs (127 to 128 atoms): 206 to 237 s each on 8 vCPUs (AMD EPYC).", "relaxations of a reference crystal or molecule in each functional, in our DFT code, 8 runs (2 atoms): 8 to 22 s each on 8 vCPUs (AMD EPYC).", "a search for forms and paths with the learned potential PET-OMat-S 1.0, which only proposes structures (127 atoms): 537 s on 8 vCPUs (AMD EPYC).", "a stretch of the search for the lowest path, which is many r²SCAN relaxations and elastic bands, in our DFT code (127 atoms): 164 s on one H100.", "single points in PBEsol, RPBE, optB86b-vdW, in our DFT code, 2 runs (127 to 128 atoms): 21 to 31 s each on one H100.", "a search for single sites' forms with the learned potential PET-OMat-S 1.0, which only proposes structures, 2 runs (127 to 128 atoms): 70 to 258 s each on 4 vCPUs (AMD EPYC, Intel Xeon).", "r²SCAN relaxations of one site, in our DFT code, 2 runs (127 to 128 atoms): 124 to 223 s each on 8 vCPUs (AMD EPYC, AMD EPYC 9755)."]}